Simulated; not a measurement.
{"film": "amorphous In–Ga oxide (In:Ga = 2:1)", "defect": "an oxygen vacancy", "method": "Plane-wave PAW DFT in VASP 6.6.1, with the potentials In_d, Ga_d_GW, Zn, O and H, at 450 eV, in a periodic amorphous cell of about 72 metal atoms, made self-consistent at the one k-point (¼, ¼, ¼). Each run begins with a rough one in PBEsol, which in a charged cell gives a BRMIX warning, as it starts from neutral atoms. Every run is a single point at a structure that r²SCAN relaxed in our DFT code, in a cell that a learned potential had quenched. A defect's structure is a minimum from a search about one site. It needn't be the lowest there, nor its charge the stable one. The cell has one defect for about 100 O, and a uniform background cancels any charge. Its O are matched to the perfect film's by the least movement, which also names any vacant site, and a distance from the defect is from the nearest of that site and its H. The O K edge is the absorption of X-rays by one O's 1s electron, in the dipole approximation, as the mean of three polarisations. The cell is made self-consistent, without spin, with a whole 1s electron or half of one taken from that O and from the cell, in the meta-GGA r²SCAN or LAK. With that density held, the empty levels are found at four special k-points. A line's energy is its level, plus the cost in total energy of the whole hole in the same functional, plus one constant for each method, which puts crystalline ZnO's highest peak at 537.6 eV, the median of seven published spectra, which span 1.1 eV. Lines are Gaussians, 1 eV wide at half height, and there are no vibrations or excitations of a second electron. Everything is for 528 to 548 eV. The edge is where the cross-section first reaches 0.25 Mb, the mean energy is weighted by it, and a peak is a maximum that stands out by 3% of the highest. An initial-state shift is the depth of r²SCAN's 1s level with no hole, less the mean in the perfect cell. For that, the levels of the half of the atoms that lie furthest from the defect are aligned with the perfect cell's. The O is the hydroxyl's, or at a vacancy the one within 4 Å whose level the vacancy changes most, up or down. It's compared with the O at the same site of the perfect film. A film's spectrum would be the mean over all its O. In, Ga and Zn count as bonded to O within 2.65, 2.35 and 2.5 Å, and to H within 2.45, 2.2 and 2.25, and H to O within 1.3.", "film's_making": "The film is modelled by 8 cubic, periodic and stoichiometric cells of 180 atoms, with no surface and no hydrogen of their own. A learned potential cooled each from a melt, at 10 K/ps from 1,900 to 700 K, at no pressure. r²SCAN relaxed the cells to zero pressure, though a cube keeps a shear stress of about 1 GPa, and aged them: it put a vacancy (neutral, and +2) or a proton at each O, or a hydride beside each metal atom, relaxed, undid that and relaxed again, and kept any form that was over 0.04 eV lower with no O–O or metal–metal bond. A wider search can still find lower ones. A sputtered or ALD film isn't made so, and its structure may differ.", "known_errors": "At three sites in r²SCAN with a whole hole, a 3×3×3 mesh in place of the four k-points changed the cross-section by 1% on average, and moved the edge and peaks by at most 0.1 eV, though a faint peak can come or go. No larger cell was tried, and no second code has repeated a spectrum.", "lab_check": "Six measured peaks of crystalline β-Ga₂O₃, In₂O₃ and Mg(OH)₂ were compared with our nearest ones. On the scale that we had fixed beforehand, from the highest peaks of ZnO and MgO, r²SCAN's with a whole hole were 1.0 eV off on average, or 30% of the peaks' spacing, which misses our bar of 15%. That matched different peaks of MgO, so after seeing the spectra we set the scale here on ZnO alone. On it the miss is 0.5 eV (15%) with a whole hole in either functional, which is no fresh test. Half a hole does as well on the oxides, but gives no separate first peak in the hydroxide. The heights weren't checked, and we found no measured spectrum of a film like these or of a defect.", "series": "O K edges: oxygen vacancies in amorphous In–Ga oxide (In:Ga = 2:1)", "cell": {"name": "cell 1, site 159", "atoms_with_no_defect": "In48 Ga24 O108", "side_Å": 13.25, "film's_density_g/cm³": 6.44}, "charge": "0", "metals_about_the_vacant_site_in_the_perfect_film": "In2Ga", "atoms_within_4_Å_of_the_defect_or_described_below,_by_their_numbers_in_this_cell,_xyz_in_Å": "the vacant site: 0.00 0.00 0.00; In 17: 1.22 -0.18 1.17; In 23: -0.76 -1.52 -0.35; O 154: 0.61 0.97 -1.63; Ga 50: -0.32 2.36 -0.95; O 112: -0.09 2.81 0.82; O 84: -2.13 1.91 -0.95; O 152: -2.21 0.86 1.88; O 102: -2.87 -1.01 -0.05; O 175: -1.42 -1.32 -2.36; Ga 70: 2.41 1.08 -1.63; O 133: 3.12 0.09 -0.20; O 103: -0.66 -2.47 1.81; O 139: 0.77 -3.01 -0.50; Ga 49: -3.17 0.87 0.29; O 121: 0.46 -0.40 3.34; In 31: -1.56 -0.78 2.91; O 127: 2.27 1.42 2.12; O 163: 2.55 -1.88 1.50", "about_this_form": ["In r²SCAN this form's highest filled level lies over the conduction edge or within 0.3 eV of it, so in a larger cell the band may take its electrons."], "O": "atom 154", "is": "the most changed O within 4 Å", "neighbours_(and_how_many_O_each_metal_has)": "Ga at 1.80 Å (4 O), Ga at 1.81 Å (4 O)", "from_the_defect_Å": 1.99, "in_the_perfect_film": "Ga at 1.85 Å (4 O), Ga at 1.86 Å (4 O), In at 2.21 Å (4 O)", "moved_from_there_Å": 0.95, "initial-state_shift_in_r²SCAN_eV": -0.64, "of_which_the_change_from_the_perfect_film_eV": -0.77, "absorption_in_the_perfect_film": {"cross-section_in_Mb_at_every_0.5_eV_from_528_eV": {"r²SCAN, whole hole": "0.00 0.00 0.00 0.00 0.00 0.00 0.02 0.05 0.12 0.26 0.54 0.89 1.11 1.23 1.15 0.96 0.76 0.75 0.84 0.84 0.76 0.64 0.56 0.55 0.54 0.49 0.45 0.42 0.36 0.32 0.34 0.36 0.37 0.37 0.38 0.36 0.34 0.34 0.37 0.37 0.36", "r²SCAN, half a hole": "0.00 0.00 0.00 0.00 0.00 0.01 0.04 0.07 0.13 0.24 0.43 0.63 0.84 1.02 1.18 1.14 0.95 0.98 1.10 1.16 1.03 0.81 0.71 0.70 0.70 0.68 0.63 0.53 0.43 0.42 0.42 0.43 0.44 0.46 0.43 0.39 0.39 0.42 0.43 0.42 0.40", "LAK, whole hole": "0.00 0.00 0.00 0.00 0.00 0.00 0.02 0.06 0.13 0.27 0.56 0.91 1.13 1.20 1.10 0.94 0.78 0.76 0.79 0.77 0.71 0.61 0.54 0.53 0.52 0.47 0.43 0.41 0.36 0.32 0.33 0.36 0.36 0.36 0.37 0.36 0.33 0.33 0.36 0.36 0.34"}, "peaks_in_eV_(and_Mb)": {"r²SCAN, whole hole": "534.6 (1.23), 537.2 (0.86), 545.1 (0.38)", "r²SCAN, half a hole": "535.2 (1.21), 537.4 (1.16), 544.5 (0.46)", "LAK, whole hole": "534.4 (1.20), 537.1 (0.79), 545.0 (0.37)"}, "edge_eV": {"r²SCAN, whole hole": 532.48, "r²SCAN, half a hole": 532.53, "LAK, whole hole": 532.46}, "mean_energy_eV": {"r²SCAN, whole hole": 538.54, "r²SCAN, half a hole": 538.9, "LAK, whole hole": 538.5}}, "absorption_with_the_defect": {"cross-section_in_Mb_at_every_0.5_eV_from_528_eV": {"r²SCAN, whole hole": "0.00 0.00 0.00 0.01 0.03 0.07 0.12 0.20 0.31 0.43 0.55 0.72 0.92 1.03 1.00 0.90 0.84 0.79 0.82 0.84 0.74 0.61 0.52 0.46 0.42 0.40 0.39 0.36 0.33 0.34 0.37 0.38 0.42 0.47 0.47 0.44 0.42 0.41 0.40 0.36 0.32", "r²SCAN, half a hole": "0.00 0.00 0.01 0.04 0.07 0.10 0.14 0.20 0.27 0.35 0.44 0.60 0.83 1.01 1.01 0.99 0.91 0.93 1.06 1.08 1.00 0.88 0.73 0.61 0.57 0.56 0.50 0.44 0.43 0.44 0.43 0.46 0.52 0.55 0.54 0.51 0.50 0.49 0.45 0.40 0.35", "LAK, whole hole": "0.00 0.00 0.00 0.01 0.03 0.07 0.13 0.21 0.32 0.43 0.56 0.73 0.91 1.02 0.97 0.87 0.84 0.79 0.77 0.78 0.70 0.59 0.51 0.45 0.41 0.40 0.39 0.35 0.32 0.33 0.37 0.38 0.42 0.46 0.46 0.44 0.42 0.40 0.38 0.34 0.31"}, "peaks_in_eV_(and_Mb)": {"r²SCAN, whole hole": "534.6 (1.03), 537.3 (0.85), 544.7 (0.48)", "r²SCAN, half a hole": "534.7 (1.02), 537.3 (1.09), 544.5 (0.55)", "LAK, whole hole": "534.6 (1.02), 544.7 (0.46)"}, "edge_eV": {"r²SCAN, whole hole": 531.72, "r²SCAN, half a hole": 531.85, "LAK, whole hole": 531.7}, "mean_energy_eV": {"r²SCAN, whole hole": 538.58, "r²SCAN, half a hole": 538.87, "LAK, whole hole": 538.54}}, "change_from_the_perfect_film_eV": {"edge": {"r²SCAN, whole hole": -0.75, "r²SCAN, half a hole": -0.68, "LAK, whole hole": -0.76}, "mean energy": {"r²SCAN, whole hole": 0.05, "r²SCAN, half a hole": -0.03, "LAK, whole hole": 0.04}}, "run_times": ["r²SCAN ground state, with core levels and field gradients, in VASP, 2 runs (179 to 180 atoms): 1,156 to 1,201 s each on 16 vCPUs (AMD EPYC).", "r²SCAN single point with a core hole, and its absorption at that density, in VASP, 2 runs (179 to 180 atoms): 2,041 to 2,514 s each on 16 vCPUs (AMD EPYC).", "r²SCAN single point with half a core hole, and its absorption at that density, in VASP, 2 runs (179 to 180 atoms): 1,577 to 2,119 s each on 16 vCPUs (Intel Xeon).", "LAK single point with a core hole, and its absorption at that density, in VASP, 2 runs (179 to 180 atoms): 2,572 to 2,642 s each on 16 vCPUs (Intel Xeon).", "LAK ground state, with core levels and field gradients, in VASP, 2 runs (179 to 180 atoms): 915 to 1,575 s each on 16 vCPUs (AMD EPYC, Intel Xeon)."]}